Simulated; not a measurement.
{"formula": "BaPt3P2", "space_group": "C2/m", "property": "relaxed structure and formation energy", "method": {"name": "r²SCAN", "program": "our DFT code", "known_error": "On compounds other than oxides and halides in our tests, it missed measured formation enthalpies by 0.06 eV per atom and volumes by 1.6% on average. Its competing phases and elements may have used any of our builds. Put on one zero, their energies agreed within 0.13 meV per atom in nine of ten, but about one magnetic run in fifty ended in another state."}, "notes": ["The values with spin–orbit coupling rest on a further run, with no atom moved. All the others leave it out. In our tests on six compounds, our DFT code and VASP differed by 0.01 eV per atom on average in the coupling's effect on the formation energy.", "The hull is built from a list of measured and predicted phases of these elements, in the same method. Most of those were relaxed by a learned potential and then loosely by DFT, which in a few left the potential's cell as it was.", "In our tests the cohesive energies of 22 transition metals missed by 0.4 eV per atom on average, and a compound carries its elements' errors in proportion.", "A label such as Pt1 counts that element's sites, in the structure's order.", "The formation energy is relative to bcc Ba, fcc Pt and black P (measured enthalpies usually start from red P or else from white P, which lies higher).", "Our list of phases has no other structure of this formula, so none was compared.", "Its two gaps alone don't show whether spin–orbit coupling has inverted the bands."], "caution": "Some of these results are doubtful; see the notes after them.", "structure": {"cell": {"a": 12.245, "b": 4.625, "c": 4.607, "beta": 111.21}, "sites": [["Ba", "2a", 0, 0, 0], ["Pt", "2d", 0, 0.5, 0.5], ["Pt", "4i", 0.2435, 0, 0.6759], ["P", "4i", 0.2997, 0, 0.2249]], "relaxed_in": "r²SCAN", "before_relaxation": {"source": "a calculated one from the Alexandria database", "space_group": "C2/m", "cell": {"a": 12.294, "b": 4.648, "c": 4.649, "beta": 111.07}, "sites": [["Ba", "2a", 0, 0, 0], ["Pt", "2d", 0, 0.5, 0.5], ["Pt", "4i", 0.2436, 0, 0.6755], ["P", "4i", 0.2999, 0, 0.2233]]}}, "values": {"formation_energy_eV_per_atom": -0.947, "energy_above_hull_meV_per_atom": 0, "cohesive_energy_eV_per_atom": 5.25, "band_gap_eV": 0.07, "gap_is_direct": true, "least_direct_gap_eV": 0.07, "density_g_per_cm3": 10.71, "volume_Å3_per_atom": 20.27, "magnetic_order": "none", "formation_energy_with_spin_orbit_eV_per_atom": -0.902, "band_gap_with_spin_orbit_eV": 0.06, "least_direct_gap_with_spin_orbit_eV": 0.06, "dimensions_of_bonding": 3, "is_polar": false, "nearest_neighbours_Å": {"Pt–P": 2.32, "Ba–Pt": 3.26}, "neighbours": {"Ba": "12 Pt at 3.26 to 3.79 Å and 2 P at 3.43 Å [4 more P at 3.78 Å]", "Pt1": "2 P at 2.32 Å (180° apart) and 4 Ba at 3.26 Å", "Pt2": "4 P (1 at 2.37, 1 at 2.41 and 2 at 2.45 Å), 2 Pt at 2.86 Å and 4 Ba (1 at 3.45, 2 at 3.75 and 1 at 3.79 Å) [5 more Pt at 3.52 to 3.74 Å]", "P": "5 Pt at 2.32 to 2.45 Å and 1 Ba at 3.43 Å [PPt₅Ba octahedron, angles 70 to 115°]"}, "lowest_mixture_of_other_formulas": [{"formula": "BaPt2P", "space_group": "I4_1/amd", "share_of_atoms": 0.571, "formation_energy_eV_per_atom": -1.05, "structure_is_from": "Alexandria"}, {"formula": "PtP2", "space_group": "Pa-3", "share_of_atoms": 0.214, "formation_energy_eV_per_atom": -0.794, "structure_is_from": "the Materials Project"}, {"formula": "BaPt6P2", "space_group": "Pa-3", "share_of_atoms": 0.214, "formation_energy_eV_per_atom": -0.714, "structure_is_by_analogy": true}], "energy_above_that_mixture_meV_per_atom": -24}, "notes_on_the_results": {"notes": ["DFT reaches this structure both by itself and after a learned potential has taken the relaxation's first steps. No distortion of lower symmetry was looked for, except any that an order of spins or orbitals brings, so the crystal may be unstable against one.", "With a gap as narrow as this crystal's, r²SCAN can put the wrong valley lowest, as it does in Ge.", "Through its 2 P, Pt1 shares corners with 8 Pt (Pt–P–Pt 96 to 115°). Through its 4 P, Pt2 shares edges with 4 Pt, and corners with 8 Pt (Pt–P–Pt 96 to 149°). That count leaves out Ba.", "No lower state came from starting with parallel spins.", "The band gap is direct, at the zone-boundary point k = (0, 0, 0.5). Here k is in the reciprocal axes of the conventional cell.", "In r²SCAN, a gap as narrow as this crystal's is often half the real one, or less."]}, "run_times": {"relaxation_and_ground_state": ["The learned potential PET-MAD, first guess at the structure, which DFT may not use (6 atoms): 18 s on 4 vCPUs (Intel Xeon).", "Our DFT code, r²SCAN single point, 2 runs (6 atoms, 75 k-points, spin-polarised): 13 s each on 4 vCPUs (AMD EPYC).", "Our DFT code, r²SCAN relaxation, 2 runs (6 atoms): 7 s (336 k-points, 2 steps) and 11 s (320 k-points, 9 steps) on 16 vCPUs (AMD EPYC).", "Our DFT code, r²SCAN single point, 7 runs (6 atoms): from 11 s (200 k-points) to 31 s (768 k-points) on 4 vCPUs (AMD EPYC), summing to 2.1 min.", "Our DFT code, r²SCAN relaxation (6 atoms, 75 k-points, 5 steps): 13 s on 4 vCPUs (AMD EPYC).", "Our DFT code, r²SCAN single point with band energies (6 atoms, 392 k-points, bands at 432 k-points): 15 s on 16 vCPUs (AMD EPYC).", "Our DFT code, r²SCAN single point with band energies (6 atoms, 392 k-points, bands at 5 k-points): 16 s on 4 vCPUs (AMD EPYC).", "Our DFT code, r²SCAN+SOC single point with band energies, 2 runs (6 atoms, 200 k-points): 9 s (bands at 12 k-points) and 11 s (with a search for the band edges over many further k-points) on 16 vCPUs.", "Together these used 28 vCPU-minutes."]}}